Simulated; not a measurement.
{"formula": "Cs5PtO2Se", "space_group": "P4/mmm", "property": "magnetic ground state among collinear orders", "method": {"name": "r²SCAN+rVV10", "program": "dft", "known_error": "On insulators without a U in our tests, it told rightly whether a magnet has a net moment or is an antiferromagnet in 124 of 135, missed measured ordered moments by 0.4 μB on average, and gave an order to 9 of 22 that really have none. Its competing phases and elements may have used any of our builds. Put on one zero, their energies agreed within 0.13 meV per atom in nine of ten, but about one magnetic run in fifty ended in another state."}, "notes": ["The moments are spins alone, and a site's is that within a sphere whose radius is about 0.4 of its atom's shortest bond.", "The values with spin–orbit coupling rest on a further run, with no atom moved and the spins started along c. All the others leave it out.", "Without a U, the gap in r²SCAN+rVV10 of a compound with moments on an open d shell can be several times too narrow.", "The magnetic orders were compared without spin–orbit coupling, which is strong on Pt, and can change which is lowest."], "caution": "Some of these results are doubtful; see the notes after them.", "structure": {"cell": {"a": 5.826, "c": 9.57}, "sites": [["Cs", "1a", 0, 0, 0], ["Cs", "4i", 0, 0.5, 0.2656], ["Pt", "1b", 0, 0, 0.5], ["O", "2g", 0, 0, 0.2985], ["Se", "1c", 0.5, 0.5, 0]], "relaxed_in": "r²SCAN+rVV10", "starting_structure": "a calculated one from the Alexandria database"}, "values": {"magnetic_order": "antiferromagnetic", "kind_of_order_is_decided_in_this_method": true, "net_moment_μB_per_formula_unit": 0.0, "site_moments_μB": {"Pt": [0.38, -0.38], "O": [0.21, -0.21]}, "with_spin_orbit": {"sizes_of_spin_moments_μB": {"Pt": 0.37, "O": 0.2}}, "without_it_on_the_same_k_points": {"sizes_of_spin_moments_μB": {"Pt": 0.38, "O": 0.21}}, "list_of_orders": [{"order": "the ground state's order (spins opposed in half of the Pt–Pt pairs at 5.81 Å and none at 9.60 Å)", "energy_meV_per_magnetic_atom": -9.9}, {"order": "spins opposed in 1/4 of the Pt–Pt pairs at 5.81 Å and none at 9.60 Å", "energy_meV_per_magnetic_atom": -6.3}, {"order": "parallel spins", "energy_meV_per_magnetic_atom": 0}, {"order": "spins opposed in none of the Pt–Pt pairs at 5.81 Å and all at 9.60 Å", "energy_meV_per_magnetic_atom": 0.1}, {"order": "spins opposed in all of the Pt–Pt pairs at 5.81 Å and none at 9.60 Å", "energy_meV_per_magnetic_atom": 62}]}, "ground_state": {"method": "r²SCAN+rVV10", "program": "dft", "energy_above_hull_meV_per_atom": 3}, "notes_on_the_results": {"notes": ["By their coarse meshes of k-points, the list's energies can be several meV off.", "Spins are opposed in half of the Pt–Pt pairs at 5.83 Å and in all at 8.24 Å. The spins form alternating (100) layers, 5.8 Å apart.", "This is the lowest state found from eight collinear starts. The list's distances and energies, per Pt, are from rougher runs with fewer k-points, on the structure to which parallel spins first relaxed. With the two compared states relaxed and with the full k-points, this state lies 7.7 meV per Pt below parallel spins. The list leaves out further states, from +33 up.", "Parallel spins gain 10.5 meV per Pt by a distortion that changes the crystal's symmetry, to which an opposed order led, and the comparison allows for that.", "In its magnetic order, a distortion strains the crystal by up to 0.4% and shifts atoms by up to 0.05 Å, which is averaged out in the structure that is given."]}}